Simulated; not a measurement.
{"formula": "Na3Mn2UTe6", "space_group": "C2/m", "property": "band gap", "method": {"name": "HSE06, without phonons or spin–orbit coupling", "program": "dft", "known_error": "We have no test on such magnets, and in our tests on four magnetic dioxides of actinides HSE06 missed the measured gap by 0.3 eV on average."}, "notes": ["The least direct gap is taken within one spin.", "HSE06's band edges were sought on its k-mesh, at points where the ground state's bands lie at or near their edges, and where its own levels pointed to a narrower gap. So a place that symmetry doesn't fix is usually taken from those bands, and is only rough.", "HSE06 can hold up moments and open a false gap in a compound that is really a metal, as many with one d electron or a mixed valence are.", "HSE06 with spin–orbit coupling isn't set up here for magnets.", "Spin–orbit coupling, which is left out, splits a partly filled f shell, and may change this gap markedly.", "Coordinates of k are in the reciprocal axes of the conventional cell.", "The remaining notes are on the crystal's structure and ground state.", "A partly filled 5f shell has several states in r²SCAN, and a calculation can end in one that is up to 0.1 eV per atom above the lowest, with another gap and another ranking of the magnetic orders. In our tests, r²SCAN's volumes for metals with moments on uranium ran from 4% too small to 7% too large.", "DFT can miss strong correlation in the 5f bands of uranium, so the real states at the Fermi level may be quite different.", "r²SCAN+rVV10 can give a metal moments that are too large, or that the real one lacks, and can choose the wrong order."], "caution": "The crystal's structure or ground state is in some doubt; see the notes after the results.", "values": {"band_gap_eV": 0.4, "gap_type": "indirect", "valence_top_at": "near k = (0.33, 1, −0.31)", "conduction_bottom_at": "near k = (0, 0.78, 0)", "least_direct_gap_eV": 0.52, "least_direct_gap_at": "zone-boundary point k = (0, 1, 0)", "band_gap_with_spin_orbit_eV": null}, "structure": {"cell": {"a": 7.333, "b": 12.674, "c": 7.796, "beta": 108.26}, "sites": [["Na", "2a", 0, 0, 0], ["Na", "4g", 0, 0.3378, 0], ["Mn", "4h", 0, 0.1677, 0.5], ["U", "2d", 0, 0.5, 0.5], ["Te", "4i", 0.2312, 0, 0.7217], ["Te", "8j", 0.2455, 0.3289, 0.7248]], "relaxed_in": "r²SCAN+rVV10", "starting_structure": "a calculated one from the Alexandria database"}, "ground_state": {"method": "r²SCAN+rVV10", "program": "dft", "energy_above_hull_meV_per_atom": 21, "band_gap_eV": 0.0, "band_gap_with_spin_orbit_eV": 0.0, "magnetic_order": "ferromagnetic", "kind_of_order_is_decided_in_this_method": false}, "notes_on_the_results": {"notes": ["Both edges belong to the majority spin.", "The remaining notes are on the crystal's structure and ground state.", "The ground state's moments on uranium are the spins alone, without the orbital moments that spin–orbit coupling brings. The real moments on uranium, and their order, may be quite different, and in many such metals they vanish.", "The magnetic order is undecided, since the lowest states are too close to rank with confidence.", "The ground state's bands, in r²SCAN+rVV10, touch or overlap only slightly, and that functional can close a real gap.", "Spin–orbit coupling takes the ground state's density of states at the Fermi level from 0.11 to 0.07 per eV per atom."]}, "run_times": {"this_property": ["HSE06 single point with band energies, 2 runs (12 atoms, 45 k-points, spin-polarised): 8.0 min (bands at 5 k-points) and 24 min (bands at 12 k-points) on 16 vCPUs.", "HSE06 single point with band energies (12 atoms, 45 k-points, bands at 12 k-points, spin-polarised): 18 min on 32 vCPUs (Intel Xeon).", "PBEsol+U single point, 2 runs (12 atoms, 8 k-points, spin-polarised): 15 to 77 s each on 4 vCPUs (Intel Xeon).", "PBEsol+U search for the lowest filling of the orbitals (12 atoms, 8 k-points, spin-polarised, light settings): 5.1 min on 4 vCPUs (Intel Xeon).", "Together these used 19 vCPU-hours."]}}